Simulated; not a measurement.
{"film": "amorphous In–Ga–Zn oxide (In:Ga:Zn = 1:3:2)", "defect": "one H in an oxygen vacancy", "method": "Plane-wave PAW DFT in VASP 6.6.1, with the potentials In_d, Ga_d_GW, Zn, O and H, at 450 eV, in a periodic amorphous cell of about 72 metal atoms, made self-consistent at the one k-point (¼, ¼, ¼). Each run begins with a rough one in PBEsol, which in a charged cell gives a BRMIX warning, as it starts from neutral atoms. Every run is a single point at a structure that r²SCAN relaxed in our DFT code, in a cell that a learned potential had quenched. A defect's structure is a minimum from a search about one site. It needn't be the lowest there, nor its charge the stable one. The cell has one defect for about 100 O, and a uniform background cancels any charge. Its O are matched to the perfect film's by the least movement, which also names any vacant site, and a distance from the defect is from the nearest of that site and its H. r²SCAN and LAK are meta-GGAs, and HSE06 is a screened hybrid. A shift is a core electron's binding energy, as XPS sees it, less its element's mean in the perfect cell. An initial-state shift has no hole, and is that of the depth of r²SCAN's 1s level, for the metals too. A shift with the hole comes from the cost in total energy of taking an electron from one atom's O 1s, In 3d, Ga 2p or Zn 2p shell and out of the cell, while the valence electrons relax, without spin, and the atoms and the other core electrons are held. That cost less the 1s level's depth is set against its mean over eight O, or two atoms of that metal, drawn at random from the perfect cell, and the difference is added to the initial-state shift. A defect's cell is aligned with the perfect one on the levels of the half of the atoms that lie furthest from the defect. The atoms described are any hydroxyl's O, the nearest metal to any H on metal and, where electrons are trapped, the nearby metal or pair of metals whose spheres gain most s electrons in r²SCAN. Beside an H, those must also match the metals that hold the electrons in our DFT code. If that leaves no O or no metal, the most changed one is added, which is that within 4 Å whose 1s level the defect moves most, up or down. In, Ga and Zn count as bonded to O within 2.65, 2.35 and 2.5 Å, and to H within 2.45, 2.2 and 2.25, and H to O within 1.3.", "film's_making": "The film is modelled by 8 cubic, periodic and stoichiometric cells of 168 atoms, with no surface and no hydrogen of their own. A learned potential cooled each from a melt, at 10 K/ps from 1,900 to 700 K, at no pressure. r²SCAN relaxed the cells to zero pressure, though a cube keeps a shear stress of about 1 GPa, and aged them: it put a vacancy (neutral, and +2) or a proton at each O, or a hydride beside each metal atom, relaxed, undid that and relaxed again, and kept any form that was over 0.04 eV lower with no O–O or metal–metal bond. A wider search can still find lower ones. A sputtered or ALD film isn't made so, and its structure may differ.", "known_errors": "An initial-state shift can have the wrong sign beside a defect: in our first 450 or so defects, r²SCAN's hole added 0.4 to 1.0 eV at a hydroxyl, and took 0.3 to 1.0 eV from a metal with trapped electrons, 0.2 ± 0.1 from a hydride's metal and 0.1 ± 0.2 from an O beside a vacancy. Beside a charged defect that was alone, with no free carriers, the shifts would be roughly 0.2 eV higher for each positive charge and lower for each negative one, which can be 100% of them, and that isn't added. The few drawn atoms leave the zero of the shifts with a hole unsure by about 0.04 eV, or 8% of a shift of 0.5 eV. In five defects' cells, a cutoff of 600 eV or four k-points moved r²SCAN's shifts by at most 0.01 eV, or 2% of their mean size. Between gases, such shifts were within about 5% of those of PySCF with all electrons, though each metal had only two or three gases. No larger cell was tried, and no second code has repeated a film.", "lab_check": "Against hydroxyls' measured O 1s shifts in eight crystalline hydroxides and oxyhydroxides, r²SCAN's were 14% (0.16 eV) off on average, mostly too small, which passes our bar of 25%. LAK's and HSE06's were 12% off. In amorphous InGaZnO₄, ZnGa₂O₄ and ZnAl₂O₄, seven separations of O 1s from a metal's line, less the same in that metal's own oxide, were 92% (0.23 eV) off in r²SCAN, which misses that bar, though the sources themselves scatter by 0.1 to 0.3 eV. The shifts of metal–metal bonds in GaSe and InSe had the right sign and were 33% too small, but are too few for a test. No shift at a vacancy or a hydride was checked.", "series": "XPS shifts: single H atoms in oxygen vacancies in amorphous In–Ga–Zn oxide (In:Ga:Zn = 1:3:2)", "cell": {"name": "cell 1, site 87", "atoms_with_no_defect": "In12 Ga36 Zn24 O96", "side_Å": 12.82, "film's_density_g/cm³": 5.48}, "charge": "+1", "hydrogen_is": "H on metal", "metals_about_the_vacant_site_in_the_perfect_film": "In2GaZn", "atoms_within_4_Å_of_the_defect_or_described_below,_by_their_numbers_in_this_cell,_xyz_in_Å": "the vacant site: -0.37 -0.21 0.05; H 167: 0.00 0.00 0.00; In 9: 0.59 1.40 -1.01; In 8: 1.04 -1.37 1.01; Ga 16: -1.26 -1.95 -0.94; O 117: -2.65 -0.89 -0.27; O 134: -0.68 -2.62 0.74; O 166: -0.79 0.52 2.46; Zn 60: -2.47 -0.10 1.51; O 106: 2.54 0.26 0.52; O 139: 0.48 -2.04 -1.68; O 153: -1.24 2.11 -1.49; O 148: -1.45 -0.49 -2.85; O 123: 1.23 0.64 -2.88; Zn 48: 0.46 -1.02 -3.37; O 131: 2.31 2.57 -0.88; O 116: 0.89 -1.67 3.07; O 147: 0.39 3.29 1.46; Ga 29: -2.09 1.25 -2.84; Ga 22: -0.48 2.32 2.85; Ga 37: -0.81 -1.05 3.67; O 140: 2.51 -2.72 0.64; O 118: -2.51 -1.56 2.94; Ga 17: 3.52 1.05 -1.10; O 156: -2.17 -2.98 -2.17", "atoms": [{"line": "O 1s of atom 117", "is": "the most changed O within 4 Å", "neighbours_(and_how_many_O_each_metal_has)": "Ga at 1.86 Å (4 O), Ga at 1.88 Å (4 O), Zn at 1.95 Å (4 O)", "from_the_defect_Å": 2.41, "in_the_perfect_film": "Ga at 1.82 Å (4 O), Ga at 1.91 Å (6 O), Zn at 2.00 Å (5 O)", "moved_from_there_Å": 0.33, "initial-state_shift_in_r²SCAN_eV": 0.3, "of_which_the_change_from_the_perfect_film_eV": 0.57, "shift_with_the_hole_eV": {"r²SCAN": 0.42, "LAK": 0.43, "HSE06": 0.42}}, {"line": "In 3d of atom 9", "is": "the nearest metal to an H on metal", "neighbours": "O at 2.02, 2.08 and 2.11 Å; H at 1.82 Å; nearest metal Ga at 2.96 Å", "from_the_defect_Å": 1.82, "in_the_perfect_film": "O at 2.04, 2.06, 2.11, 2.14 and 2.61 Å; nearest metal Ga at 2.94 Å", "moved_from_there_Å": 0.12, "initial-state_shift_in_r²SCAN_eV": 0.67, "of_which_the_change_from_the_perfect_film_eV": 0.42, "shift_with_the_hole_eV": {"r²SCAN": 0.47, "LAK": 0.5, "HSE06": 0.49}}], "other_atoms_within_4_Å": {"columns": "the atom (and its neighbours), its distance from the defect in Å, its initial-state shift in r²SCAN, and the change in that from the perfect film, in eV", "rows": ["In 8 (4 O and 1 H, was 5 O) 1.99 0.39 0.50", "Ga 16 (4 O, was 6 O) 2.20 0.02 0.47", "O 134 (InGaZn, was InGaZn2) 2.53 -0.14 0.39", "O 166 (Ga2Zn) 2.55 0.13 0.45", "Zn 60 (4 O, was 5 O) 2.56 0.23 0.29", "O 106 (InGa2, was In2Ga2) 2.60 0.24 0.10", "O 139 (Ga2Zn) 2.66 0.05 0.37", "O 153 (InGaZn) 2.87 0.02 0.23", "O 148 (Ga2Zn, was Ga3Zn) 3.11 0.18 0.06", "O 123 (InGaZn) 3.19 -0.17 0.09", "Zn 48 (4 O) 3.55 0.03 0.08", "O 131 (In2Ga2) 3.56 0.53 0.12", "O 116 (InGa2Zn) 3.59 0.23 0.02", "O 147 (InGa2) 3.62 0.62 0.00", "Ga 29 (4 O) 3.67 0.26 0.08", "Ga 22 (4 O) 3.70 0.08 0.17", "Ga 37 (5 O) 3.73 0.49 0.15", "O 140 (InGaZn) 3.76 -0.16 -0.03", "O 118 (Ga2Zn2) 3.84 0.54 0.26", "Ga 17 (5 O) 3.84 0.47 0.09", "O 156 (InGa2) 3.99 -0.09 0.31"]}, "initial-state_shifts_in_r²SCAN_of_the_cell's_95_O": {"mean_change_from_the_perfect_film_of_the_14_within_4_Å_eV": 0.21, "greatest_eV": {"here": 0.8, "at_the_same_sites_in_the_perfect_film": 0.8}, "number_over_+0.8_eV": {"here": 0, "at_the_same_sites_in_the_perfect_film": 0}}, "rough_addition_to_the_shifts_beside_the_defect_if_it_were_alone,_with_no_background_or_free_carriers,_as_a_point_charge_in_the_film's_calculated_static_permittivity_eV": 0.23, "mean_seconds_for_one_hole_on_16_vCPUs,_with_the_last_two_starting_from_r²SCAN's_orbitals": {"the start in PBEsol": 274, "r²SCAN": 457, "LAK": 449, "HSE06": 2560}, "run_times": ["r²SCAN ground state, with core levels and field gradients, in VASP, 2 runs (168 atoms): 764 to 831 s each on 16 vCPUs (AMD EPYC).", "single points with a core hole in r²SCAN, then LAK, then HSE06, in VASP, 2 runs (168 atoms): 3,012 to 4,469 s each on 16 vCPUs (Intel Xeon).", "LAK ground state, with core levels and field gradients, in VASP (168 atoms): 893 s on 16 vCPUs (Intel Xeon).", "HSE06 ground state, with core levels and field gradients, in VASP (168 atoms): 2,307 s on 16 vCPUs (AMD EPYC)."]}